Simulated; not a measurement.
{"formula": "Rh6PdPt", "space_group": "P4/mmm", "property": "orbital make-up of the electronic states", "method": {"name": "r²SCAN, with Löwdin's projections of the states", "program": "our DFT code", "known_error": "In our tests on 61 crystals, our DFT code and VASP agreed within 0.05 eV on a centre and 1 point on a share nine times in ten, but another choice of orbitals often changes a share by 10 to 60% of itself, and typically moves a centre by 0.1 eV, or by 0.3 for an early metal's d and 0.7 for a metal's p."}, "notes": ["Our DFT code projects the states on free atoms' orbitals, made orthogonal by Löwdin's method, and our own script averages over energy, so counts and shares are approximate.", "A shell's centre is the mean energy of the middle 80% of its filled states, over all its element's atoms, and its marks are the means around their 10% and 90% points. Its count includes its share of the bonds, so a formally empty shell has one too.", "Energies are from the Fermi level, and states are counted down to −12 eV. A shell may have gaps between its marks, so its centre is a mean and needn't be a level. Weight in a distant band can pull a mark far out, and the centre too.", "Densities of states are of both spins, and are converged to about 5%, except beside narrow peaks and in dips. Those at the Fermi level are averaged over about 0.1 eV, so beside a steep edge they take in its tail.", "The rest of the states lies in shells that aren't named, such as most elements' outer s, or in no orbital, as between the atoms. Most metals' empty p shells aren't projected on, so their neighbours' counts and shares take in part of that weight.", "These states are calculated without spin–orbit coupling, which would split Pt 5d."], "values": {"filled_shells": {"Rh 4d": {"electrons_per_atom": 8.2, "centre_eV": -2.91, "lower_mark_eV": -5.5, "upper_mark_eV": -0.6}, "Pd 4d": {"electrons_per_atom": 9.1, "centre_eV": -3.61, "lower_mark_eV": -5.5, "upper_mark_eV": -1.1}, "Pt 5d": {"electrons_per_atom": 8.8, "centre_eV": -4.25, "lower_mark_eV": -6.1, "upper_mark_eV": -1.3}}, "states_at_the_fermi_level_per_eV_per_atom": 1.61, "mean_states_per_eV_per_atom_in_ranges_from_the_fermi_level": {"−1.5 to 0 eV": 1.3, "−0.3 to 0 eV": 1.35, "0 to 0.3 eV": 1.83, "0 to 1.5 eV": 0.93}, "shares_at_the_fermi_level_percent": {"Rh 4d": 78, "Pt 5d": 9, "Pd 4d": 9, "the rest": 3}, "states_at_the_fermi_level_per_eV_per_atom_of_its_element": {"Rh 4d": 1.69, "Pd 4d": 1.11, "Pt 5d": 1.22}}, "structure": {"cell": {"a": 3.833, "c": 7.653}, "sites": [["Rh", "1a", 0, 0, 0], ["Rh", "1b", 0, 0, 0.5], ["Rh", "4i", 0, 0.5, 0.2511], ["Pd", "1c", 0.5, 0.5, 0], ["Pt", "1d", 0.5, 0.5, 0.5]], "relaxed_in": "r²SCAN", "starting_structure": "a calculated one from the Alexandria database"}, "ground_state": {"method": "r²SCAN", "program": "our DFT code", "energy_above_hull_meV_per_atom": 54, "magnetic_order": "none"}, "notes_on_the_results": {"notes": ["Within 1.5 eV of the Fermi level the density of states, per eV and atom and averaged over about 0.1 eV, is highest (1.88) at +0.20 eV. Within 1.5 eV of the Fermi level it is lowest (0.23) at the upper end of that range."]}, "run_times": {"this_property": ["Our DFT code, r²SCAN single point with density of states (8 atoms, 405 k-points, 2,601-point k-mesh for the density of states): 65 s on 4 vCPUs (Intel Xeon)."]}}